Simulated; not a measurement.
{"film": "amorphous In–Ga–Zn oxide (In:Ga:Zn = 1:2:1)", "defect": "one H in an oxygen vacancy", "method": "Plane-wave PAW DFT in VASP 6.6.1, with the potentials In_d, Ga_d_GW, Zn, O and H, at 450 eV, in a periodic amorphous cell of about 72 metal atoms, made self-consistent at the one k-point (¼, ¼, ¼). Each run begins with a rough one in PBEsol, which in a charged cell gives a BRMIX warning, as it starts from neutral atoms. Every run is a single point at a structure that r²SCAN relaxed in our DFT code, in a cell that a learned potential had quenched. A defect's structure is a minimum from a search about one site. It needn't be the lowest there, nor its charge the stable one. The cell has one defect for about 100 O, and a uniform background cancels any charge. Its O are matched to the perfect film's by the least movement, which also names any vacant site, and a distance from the defect is from the nearest of that site and its H. r²SCAN and LAK are meta-GGAs, and HSE06 is a screened hybrid. A hyperfine coupling, as ESR or ENDOR sees it, is between the cell's one unpaired electron and a nucleus, with the atoms at rest, scalar relativity and no spin–orbit coupling. It has an isotropic (Fermi contact) part and a dipolar one, and its principal values include both. The core's polarisation is included for O, and left out for the metals. The nuclear g-factors are 5.586 for ¹H, −0.758 for ¹⁷O, 1.231 for ¹¹⁵In, 1.344 for ⁶⁹Ga and 0.350 for ⁶⁷Zn, from PySCF's table. An atom's spin is that within its own sphere, so the atoms' spins add up to less than one, and H's small sphere holds only about 37% of a neutral H atom's. The spread is the share of the atoms over which the spin lies, by the participation ratio of their spins' sizes. The pattern's standard deviation is that in field of all the ESR lines together, resolved splittings included, from the couplings of all the cell's In, Ga and H, taken as those isotopes, over all directions, at a g of 2 and in a much greater field. It isn't one line's width, and where one nucleus gives most of it, ESR may see separate lines. In, Ga and Zn count as bonded to O within 2.65, 2.35 and 2.5 Å, and to H within 2.45, 2.2 and 2.25, and H to O within 1.3.", "film's_making": "The film is modelled by 8 cubic, periodic and stoichiometric cells of 171 atoms, with no surface and no hydrogen of their own. A learned potential cooled each from a melt, at 10 K/ps from 1,900 to 700 K, at no pressure. r²SCAN relaxed the cells to zero pressure, though a cube keeps a shear stress of about 1 GPa, and aged them: it put a vacancy (neutral, and +2) or a proton at each O, or a hydride beside each metal atom, relaxed, undid that and relaxed again, and kept any form that was over 0.04 eV lower with no O–O or metal–metal bond. A wider search can still find lower ones. A sputtered or ALD film isn't made so, and its structure may differ.", "known_errors": "Such a form is almost never the stable one, and many sites have none. Of about 2,100, 99% lay over the mean of the two neighbouring charges in HSE06, and a neutral H atom by 1.7 to 3.2 eV. In eight small radicals in r²SCAN, each element's largest principal values were on average within 3% of those of PySCF with all electrons. In another, whose spin lies in a p orbital of O, r²SCAN's isotropic part there was 50% too large, and HSE06's 4%. At a Zn with spin in its d shell, the core's term that is left out can exceed the isotropic coupling. In six defects' cells in r²SCAN, four k-points moved the largest isotropic coupling by at most 3%, though in three the gap closed, so a larger cell, which wasn't tried, might not hold the electron so. LAK's and HSE06's values are at r²SCAN's structure, and would differ at their own. No second code has repeated a film.", "lab_check": "Against the largest principal values at ten nuclei, of interstitial Zn in ZnSe, H in CaF₂, muonium in MgO and the radicals ZnH, GaO and InO, HSE06's median miss was 5%, with eight within 30%, which passes our bars of 15% and three quarters. r²SCAN's was 5%, and LAK's 6%. But the only Ga and In among them, in GaO and InO, were 46 and 68% too small in HSE06, 30 and 44% in r²SCAN, and 10 and 12% in LAK. We found no measured coupling of a vacancy, or in a film.", "series": "Hyperfine couplings: single H atoms in oxygen vacancies in amorphous In–Ga–Zn oxide (In:Ga:Zn = 1:2:1)", "cell": {"name": "cell 2, site 98", "atoms_with_no_defect": "In18 Ga36 Zn18 O99", "side_Å": 12.88, "film's_density_g/cm³": 5.66}, "charge": "0", "hydrogen_is": "H on metal", "metals_about_the_vacant_site_in_the_perfect_film": "InGaZn", "atoms_within_4_Å_of_the_defect_or_described_below,_by_their_numbers_in_this_cell,_xyz_in_Å": "the vacant site: 0.05 0.39 -0.44; H 170: 0.00 0.00 0.00; Ga 20: -1.50 -0.50 -0.33; In 15: 1.50 -1.04 -0.85; O 95: 1.55 0.80 -2.25; O 87: 1.27 1.33 1.71; O 144: -1.51 -0.55 -2.17; Zn 67: -0.24 0.96 -2.88; O 163: -1.61 -2.17 0.41; O 82: -2.71 0.90 -0.06; Ga 49: 0.87 2.93 0.78; O 99: -0.94 2.98 0.54; O 111: 1.21 -2.59 0.77; Zn 69: -2.03 2.63 -1.02; O 145: -0.82 -1.03 2.85; Ga 40: 2.87 0.54 1.24; Ga 41: -0.40 -2.59 1.83; O 106: 0.72 -2.29 -2.32; O 140: 1.87 3.40 -0.72; O 158: -1.80 2.03 -2.97; Zn 54: 2.07 2.71 -2.52; Ga 44: -0.80 -1.86 -3.37; O 81: 0.14 -0.42 -4.29; Zn 55: -2.20 2.62 2.02; O 153: 3.58 -1.53 -0.84; In 0: 1.36 1.99 3.80; In 14: 4.26 -3.52 -0.81; O 150: 3.75 -0.73 2.17", "about_this_form": ["In r²SCAN this form's highest filled level lies over the conduction edge or within 0.3 eV of it, so in a larger cell the band may take its electrons."], "electrons": "one more than O²⁻, OH⁻, H⁻ and H₂ need", "spin's_spread": {"r²SCAN": 0.059, "LAK": 0.055, "HSE06": 0.049}, "atom_with_the_most_spin_in_its_sphere": {"r²SCAN": "Ga 40", "LAK": "Ga 40", "HSE06": "Ga 40"}, "nuclei,_which_are_any_H_and_the_atoms_with_the_most_spin_or_contact_density": [{"nucleus": "¹H of atom 170", "neighbours_(and_how_many_O_each_metal_has)": "Ga at 1.62 Å (3 O), In at 2.01 Å (4 O); nearest O at 2.51 and 2.69 Å", "spin_in_s,_p_and_d": {"r²SCAN": "0.012 0.002 0.000", "LAK": "0.011 0.002 0.000", "HSE06": "0.011 0.002 0.000"}, "isotropic_coupling_MHz": {"r²SCAN": 48.7, "LAK": 41.7, "HSE06": 44.5}, "principal_values_MHz": {"r²SCAN": [43.6, 43.8, 58.6], "LAK": [36.4, 36.7, 52.1], "HSE06": [38.7, 39.0, 55.8]}}, {"nucleus": "⁶⁹Ga of atom 40", "neighbours": "O at 1.81, 1.84 and 1.86 Å; nearest metal Zn at 2.86 Å", "from_the_defect_Å": 3.18, "in_the_perfect_film": "O at 1.79, 1.86, 1.88, 1.96 and 2.34 Å; nearest metal Zn at 2.83 Å", "moved_from_there_Å": 1.11, "spin_in_s,_p_and_d": {"r²SCAN": "0.055 0.077 0.014", "LAK": "0.059 0.080 0.014", "HSE06": "0.057 0.081 0.016"}, "isotropic_coupling_MHz": {"r²SCAN": 1057, "LAK": 1129, "HSE06": 1061}, "principal_values_MHz": {"r²SCAN": [1002, 1006, 1165], "LAK": [1067, 1071, 1249], "HSE06": [1003, 1007, 1173]}}, {"nucleus": "¹¹⁵In of atom 15", "neighbours": "O at 2.08, 2.14, 2.26 and 2.32 Å; H at 2.01 Å; nearest metal Ga at 2.96 Å", "from_the_defect_Å": 2.01, "in_the_perfect_film": "O at 2.06, 2.08, 2.09, 2.21 and 2.37 Å; nearest metal Zn at 3.02 Å", "moved_from_there_Å": 0.05, "spin_in_s,_p_and_d": {"r²SCAN": "0.067 0.035 0.009", "LAK": "0.070 0.039 0.007", "HSE06": "0.083 0.039 0.010"}, "isotropic_coupling_MHz": {"r²SCAN": 2118, "LAK": 2015, "HSE06": 2357}, "principal_values_MHz": {"r²SCAN": [2072, 2075, 2208], "LAK": [1964, 1968, 2115], "HSE06": [2304, 2307, 2459]}}, {"nucleus": "¹⁷O of atom 153", "neighbours_(and_how_many_O_each_metal_has)": "Ga at 1.82 Å (4 O), In at 2.11 Å (5 O), In at 2.14 Å (4 O)", "from_the_defect_Å": 3.98, "in_the_perfect_film": "Ga at 1.82 Å (4 O), In at 2.08 Å (5 O), In at 2.10 Å (5 O)", "moved_from_there_Å": 0.12, "spin_in_s,_p_and_d": {"r²SCAN": "0.011 0.041 0.000", "LAK": "0.011 0.044 0.000", "HSE06": "0.012 0.042 0.000"}, "isotropic_coupling_MHz": {"r²SCAN": -104, "LAK": -103, "HSE06": -111}, "principal_values_MHz": {"r²SCAN": [-96, -96, -121], "LAK": [-95, -96, -120], "HSE06": [-102, -103, -129]}}, {"nucleus": "¹⁷O of atom 150", "neighbours_(and_how_many_O_each_metal_has)": "Ga at 1.81 Å (3 O), In at 2.07 Å (5 O), Zn at 2.07 Å (4 O)", "from_the_defect_Å": 4.4, "in_the_perfect_film": "Ga at 1.79 Å (5 O), In at 2.07 Å (6 O), Zn at 2.15 Å (5 O)", "moved_from_there_Å": 0.26, "spin_in_s,_p_and_d": {"r²SCAN": "0.004 0.049 0.000", "LAK": "0.004 0.051 0.000", "HSE06": "0.004 0.048 0.000"}, "isotropic_coupling_MHz": {"r²SCAN": -33.5, "LAK": -35.5, "HSE06": -31.9}, "principal_values_MHz": {"r²SCAN": [-23.2, -23.8, -53.6], "LAK": [-25.6, -26.1, -55.0], "HSE06": [-21.3, -22.2, -52.1]}}, {"nucleus": "¹¹⁵In of atom 0", "neighbours": "O at 2.11, 2.15, 2.19, 2.23, 2.25 and 2.49 Å; nearest metal Ga at 3.20 Å", "from_the_defect_Å": 4.5, "in_the_perfect_film": "O at 2.11, 2.16, 2.22, 2.24, 2.27 and 2.29 Å; nearest metal Zn at 2.90 Å", "moved_from_there_Å": 0.53, "spin_in_s,_p_and_d": {"r²SCAN": "0.008 0.003 0.001", "LAK": "0.008 0.003 0.001", "HSE06": "0.007 0.003 0.001"}, "isotropic_coupling_MHz": {"r²SCAN": 244, "LAK": 210, "HSE06": 202}, "principal_values_MHz": {"r²SCAN": [241, 241, 252], "LAK": [206, 206, 218], "HSE06": [198, 199, 209]}}, {"nucleus": "¹¹⁵In of atom 14", "neighbours": "O at 2.10, 2.10, 2.11, 2.13 and 2.20 Å; nearest metal Ga at 2.98 Å", "from_the_defect_Å": 5.59, "in_the_perfect_film": "O at 2.10, 2.10, 2.10, 2.13 and 2.22 Å; nearest metal Ga at 2.99 Å", "moved_from_there_Å": 0.14, "spin_in_s,_p_and_d": {"r²SCAN": "0.007 0.004 0.001", "LAK": "0.006 0.004 0.001", "HSE06": "0.007 0.004 0.001"}, "isotropic_coupling_MHz": {"r²SCAN": 209, "LAK": 176, "HSE06": 184}, "principal_values_MHz": {"r²SCAN": [204, 205, 220], "LAK": [171, 171, 187], "HSE06": [178, 179, 196]}}], "ESR_pattern's_standard_deviation_mT": {"whole": {"r²SCAN": 224.4, "LAK": 214.0, "HSE06": 247.5}, "without_the_nucleus_that_adds_most": {"r²SCAN": 55.4, "LAK": 54.4, "HSE06": 52.1}}, "run_times": ["r²SCAN single point with spin, and hyperfine couplings, in VASP (171 atoms): 2,316 s on 16 vCPUs (AMD EPYC).", "LAK single point with spin, and hyperfine couplings, in VASP (171 atoms): 2,728 s on 16 vCPUs (Intel Xeon).", "HSE06 single point with spin, and hyperfine couplings, in VASP (171 atoms): 2,870 s on 32 vCPUs (AMD EPYC)."]}